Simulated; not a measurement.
{"formula": "SbTeSe3", "space_group": "P2_1/m", "property": "surface energy and work function", "of": {"face": "(1 0 -1)", "termination": "2 Se, with Sb at 0.16 Å beneath it as cut"}, "method": {"name": "r²SCAN+rVV10 on a slab", "program": "dft", "known_error": "In our r²SCAN tests, work functions were 0.2 eV too low on average and up to 0.7 (37 faces of 16 crystals), and five elements' mean surface energies within 21% of measurement; compounds' are untested."}, "notes": ["The surface stress is rough: in our test on one face of a metal, it went from 0.8 to 1.9 N/m with the mesh and the thickness.", "Layers, chains or molecules can stay where the learned potential left them, with forces under the limit, so the outer atoms' moves are unsure.", "The cut breaks 3.9 Sb–Se (2.98 Å) bonds per nm², for the two new faces together.", "The slab is bare and stoichiometric. A learned potential (PET-OMat) chose its cut and starting positions, from which r²SCAN+rVV10 relaxed it, with its middle held. A reconstruction may have been missed, and no other thickness was tried.", "The values leave out spin–orbit coupling."], "caution": "Some of these results are doubtful; see the notes after them.", "values": {"surface_energy_J_per_m2": null, "work_function_eV": 4.63, "tensile_surface_stress_averaged_over_directions_N_per_m": -0.3, "outer_atoms_move_out_from_slab_middle_A": {"Se": {"least": -0.28, "greatest": -0.18}}}, "structure": {"cell": {"a": 6.328, "b": 4.156, "c": 11.437, "beta": 97.55}, "sites": [["Sb", "2e", 0.257, 0.25, 0.0108], ["Te", "2e", 0.3717, 0.25, 0.3581], ["Se", "2e", 0.5635, 0.25, 0.834], ["Se", "2e", 0.7341, 0.25, 0.4579], ["Se", "2e", 0.9243, 0.25, 0.1348]], "relaxed_in": "r²SCAN+rVV10", "starting_structure": "a calculated one from the Alexandria database", "slab": {"atoms": 30, "thickness_A": 17.5, "surface_cell": {"a": 4.16, "b": 12.32, "gamma": 90.0}}}, "ground_state": {"method": "r²SCAN+rVV10", "program": "dft", "energy_above_hull_meV_per_atom": 109, "magnetic_order": "none"}, "notes_on_the_results": {"notes": ["Relaxed in a learned potential, the crystal would itself distort in this face's cell. That may have lowered the surface energy by up to 0.03 J/m², so it isn't given as a value. The slab's free planes may have distorted too, so its other values are less sure."]}, "run_times": {"this_property": ["The learned potential PET-OMat, first guess at the structure, which DFT may not use (10 atoms): 9 s on 4 vCPUs (AMD EPYC).", "The learned potential PET-OMat, screening and relaxations of candidate slabs, 3 runs (at most 112 atoms): from 3.4 min (1 face) to 5.7 min (14 faces) on 16 vCPUs, summing to 13 min.", "r²SCAN+rVV10 relaxation in a fixed cell, 4 runs (cell with vacuum): from 64 s (30 atoms, 27 k-points, 9 steps) to 3.4 min (40 atoms, 30 k-points, 11 steps) on 16 vCPUs, summing to 9.1 min.", "r²SCAN+rVV10 single point, 4 runs (cell with vacuum): from 45 s (30 atoms, 65 k-points) to 96 s (40 atoms, 40 k-points) on 16 vCPUs (AMD EPYC), summing to 4.9 min.", "r²SCAN+rVV10 single point, 4 runs: from 34 s (20 atoms, 378 k-points) to 1.7 min (40 atoms, 63 k-points, cell with vacuum) on 16 vCPUs, summing to 3.9 min.", "r²SCAN+rVV10 single point, 2 runs: 81 s (10 atoms, 780 k-points) and 2.7 min (20 atoms, 117 k-points, cell with vacuum) on 4 vCPUs (AMD EPYC).", "r²SCAN+rVV10 relaxation in a fixed cell, 2 runs (cell with vacuum, 8 steps): 66 s (20 atoms, 54 k-points) and 3.0 min (40 atoms, 30 k-points) on 16 vCPUs.", "Together these used 9.5 vCPU-hours.", "These runs were for 6 cuts of its faces together."]}}